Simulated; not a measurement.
{"formula": "CrPt12In3", "space_group": "P4/mmm", "property": "Bader charges", "method": {"name": "r²SCAN, with Bader's analysis of the density", "program": "our DFT code", "known_error": "In our tests on over 100 crystals, our DFT code's and VASP's mean charges of an element differed by 0.01 e in the median, and by about 0.3 e at most, in perchlorates, where our DFT code's match a calculation with all the electrons."}, "notes": ["Sites are numbered by element in the order of the structure's list, and are given only where an element's atoms differ by 0.05 e or more.", "A Bader charge is not an oxidation state: in a salt it's usually smaller, and in an alloy it also counts how the atoms share the space.", "Our own script averages the atoms' charges, and gives any maximum of the density on a bond between two like atoms of a non-metal or metalloid to those atoms.", "Electrons between the atoms, as in an electride, count as an atom's unless the density has a maximum there.", "The values leave out spin–orbit coupling.", "The remaining notes are on the crystal's structure and ground state.", "r²SCAN puts the magnetic metals Cr, Fe and Co too low in energy beside many of their compounds, so one that has been made can seem unstable, most of all where that element is among its competing phases.", "r²SCAN can give a metal moments that are too large, or that the real one lacks, and can choose the wrong order."], "structure": {"cell": {"a": 3.997, "c": 15.86}, "sites": [["Cr", "1a", 0, 0, 0], ["Pt", "1c", 0.5, 0.5, 0], ["Pt", "1d", 0.5, 0.5, 0.5], ["Pt", "2h", 0.5, 0.5, 0.2447], ["Pt", "4i", 0, 0.5, 0.1172], ["Pt", "4i", 0, 0.5, 0.3728], ["In", "1b", 0, 0, 0.5], ["In", "2g", 0, 0, 0.2471]], "relaxed_in": "r²SCAN", "starting_structure": "a calculated one from the Alexandria database"}, "values": {"mean_charges_e": {"Cr": 1.22, "Pt": -0.39, "In": 1.14}, "charges_of_unlike_sites_e": {"Pt1": -0.31, "Pt2": -0.39, "Pt3": -0.41, "Pt4": -0.39, "Pt5": -0.38}, "mean_basin_volumes_Å3": {"Cr": 9.4, "Pt": 17.1, "In": 12.8}}, "ground_state": {"method": "r²SCAN", "program": "our DFT code", "energy_above_hull_meV_per_atom": 1, "magnetic_order": "antiferromagnetic"}, "run_times": {"this_property": ["Our DFT code, r²SCAN single point with Bader charges (32 atoms, 486 k-points, spin-polarised): 11 min on 16 vCPUs (AMD EPYC)."]}}